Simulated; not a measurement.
{"formula": "Sr2CaRhO6", "space_group": "P2_1/c", "property": "magnetic ordering temperature, exchange couplings and magnons", "method": {"name": "r²SCAN linear response, with a classical Monte Carlo", "program": "The DFT code and UppASD 6.0.2", "known_error": "On insulators it came within a fifth of the measured ordering temperature for 10 of 16 in our first test, but within a quarter for only 3 of 11 in a second, where it gave 0.5 to 5 times the measured one."}, "notes": ["These values belong to the calculated collinear order, which may well not be the real one, and another order would have others.", "The spins are turned slightly, with all the electrons free to relax, and the energy is mapped on E = −Σ J e·e over pairs of unit vectors, so a positive J favours parallel spins.", "The response is on a k-mesh of 96 points, with 212 empty bands and a smearing of 0.05 eV.", "The model leaves out anisotropy, which can hold a collinear order against a small gain.", "The Curie–Weiss temperature is much rougher than an ordering temperature, and can have the wrong sign where couplings compete.", "A coupling's neighbours are the number of such pairs that an atom of its first site has, on average.", "With the same couplings, quantum spins S would have mean-field and Curie–Weiss temperatures (S + 1)/S times as large as these classical ones.", "An element's sites are numbered as they come in the structure.", "The remaining notes are on the crystal's structure and ground state.", "r²SCAN can choose the wrong magnetic order, or give one to a crystal that really has none."], "caution": "Some of these results are doubtful; see the notes after them.", "values": {"neel_temperature_K": null, "mean_field_temperature_K": null, "curie_weiss_temperature_K": -136, "model_keeps_the_order": false, "magnon_bandwidth_meV": null, "mean_spins_with_what_they_induce_μB": {"Rh": 2.9}, "chief_couplings": [{"pair": "Rh–Rh", "distance_Å": 5.73, "neighbours": 2, "spins": "parallel", "J_meV": -2.95}, {"pair": "Rh–Rh", "distance_Å": 5.76, "neighbours": 4, "spins": "opposed", "J_meV": -3.19}, {"pair": "Rh–Rh", "distance_Å": 5.79, "neighbours": 4, "spins": "opposed", "J_meV": -2.17}, {"pair": "Rh–Rh", "distance_Å": 5.84, "neighbours": 2, "spins": "parallel", "J_meV": -4.91}, {"pair": "Rh–Rh", "distance_Å": 8.15, "neighbours": 2, "spins": "parallel", "J_meV": 0.39}, {"pair": "Rh–Rh", "distance_Å": 8.19, "neighbours": 4, "spins": "parallel", "J_meV": 0.37}]}, "structure": {"cell": {"a": 5.735, "b": 5.843, "c": 9.931, "beta": 124.85}, "sites": [["Sr", "4e", 0.26, 0.045, 0.75], ["Ca", "2a", 0, 0, 0], ["Rh", "2d", 0.5, 0, 0.5], ["O", "4e", 0.1938, 0.0223, 0.2718], ["O", "4e", 0.2701, 0.6895, 0.0391], ["O", "4e", 0.3582, 0.2306, 0.0441]], "relaxed_in": "r²SCAN", "starting_structure": "a calculated one from the Alexandria database"}, "ground_state": {"method": "r²SCAN", "program": "dft", "energy_above_hull_meV_per_atom": 0, "magnetic_order": "antiferromagnetic"}, "notes_on_the_results": {"notes": ["In this calculation it is an insulator. The moments on O1 (0.17 μB), O2 (0.18 μB) and O3 (0.17 μB) count as induced, and not as spins.", "All of one atom's couplings add up to: Rh +7.89 meV. In such a sum each counts as positive where it favours this order. The model fades them out between 7 and 14 Å, and each sum is of the faded ones, though the chief couplings are given whole. In the model, parallel spins lie 22 meV per spin above this order, with the structure held.", "Cooled in UppASD, the model ends in another collinear order, 5.0 meV per spin below this order. That gain is 56.1% of the cooled state's energy. In that state the Rh–Rh pairs at 5.76 Å that are opposed in this order have a mean cosine of 0.00, and the Rh–Rh pairs at 5.84 Å that are parallel in this order have a mean cosine of −1.00.", "In a classical Monte Carlo (UppASD) the cooled state orders at 38 K, against 70 K in mean field. Since that state isn't the collinear order that was calculated, neither of its temperatures is given as a value. Couplings from small turns may not hold so far from the calculated order, so they suggest only that turning some spins would lower it.", "In our tests this response put near neighbours' couplings up to about 4 meV too far in favour of the order that it started from. With couplings as weak as these, that can decide whether the order is stable, and raise its temperature and its magnons' energies and speeds.", "The remaining notes are on the crystal's structure and ground state.", "Without a U, the gap in r²SCAN of a compound with moments on an open d shell can be several times too narrow.", "The ground state leaves out spin–orbit coupling, which is strong on Rh, and can change or remove the moments, and with them the order and any gap."]}, "run_times": {"this_property": ["r²SCAN single point (20 atoms, 60 k-points, spin-polarised, light settings): 15 s on 16 vCPUs (AMD EPYC).", "r²SCAN single point with exchange couplings (20 atoms, 96 k-points, spin-polarised): 4.9 min on 16 vCPUs (AMD EPYC).", "UppASD, classical Heisenberg Monte Carlo temperature scan with the model's ground state (2 spins and 78 couplings per cell, supercells of some thousands of spins): 46 s on 16 vCPUs (Intel Xeon).", "Together these used 95 vCPU-minutes."]}}